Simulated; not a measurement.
{"formula": "YNiP", "space_group": "P6_3/mmc", "property": "relaxed structure and formation energy", "method": {"name": "r²SCAN", "program": "dft", "known_error": "On compounds other than oxides and halides in our tests, it missed measured formation enthalpies by 0.06 eV per atom and volumes by 1.6% on average. Its competing phases and elements may have used any of our builds. Put on one zero, their energies agreed within 0.13 meV per atom in nine of ten, but about one magnetic run in fifty ended in another state."}, "notes": ["A learned potential took the relaxation's first steps, and DFT finished it. No distortion of lower symmetry was looked for, except any that an order of spins or orbitals brings, so the crystal may be unstable against one.", "The hull is built from a list of measured and predicted phases of these elements, in the same method. Most of those were relaxed by a learned potential and then loosely by DFT, which in a few left the potential's cell as it was.", "In our tests the cohesive energies of 22 transition metals missed by 0.4 eV per atom on average, and a compound carries its elements' errors in proportion.", "The states at the Fermi level are averaged over about 0.1 eV.", "A crystal with this formula and space group has been made, but this one began from another, predicted structure, and needn't have the same arrangement of atoms.", "The formation energy is relative to hcp Y (ferromagnetic in r²SCAN, unlike the real metal; the moments lower that metal by about 40 meV per Y atom), ferromagnetic fcc Ni and black P (measured enthalpies usually start from red P or else from white P, which lies higher)."], "caution": "Some of these results are doubtful; see the notes after them.", "values": {"formation_energy_eV_per_atom": -1.333, "energy_above_hull_meV_per_atom": 0, "cohesive_energy_eV_per_atom": 5.39, "band_gap_eV": 0.0, "states_at_fermi_level_per_eV_per_atom": 0.53, "unenhanced_sommerfeld_coefficient_mJ_per_K2_per_mol_of_atoms": 1.24, "density_g_per_cm3": 5.88, "volume_Å3_per_atom": 16.82, "magnetic_order": "none", "dimensions_of_bonding": 3, "is_polar": false, "nearest_neighbours_Å": {"Ni–P": 2.23, "Y–Ni": 2.96}, "neighbours": {"Y": "6 Ni at 2.96 Å and 6 P at 2.96 Å [YP₆ octahedron, angles 81 to 99°]", "Ni": "3 P at 2.23 Å and 6 Y at 2.96 Å [NiP₃ trigonal plane]", "P": "3 Ni at 2.23 Å and 6 Y at 2.96 Å"}, "shortest_distances_of_other_pairs_Å": {"Y–Y": 3.86, "Ni–Ni": 3.86}, "lowest_mixture_of_other_formulas": [{"formula": "Y2NiP2", "space_group": "P6_3/mmc", "share_of_atoms": 0.722, "formation_energy_eV_per_atom": -1.532, "structure_is_from": "Alexandria"}, {"formula": "Y2Ni7P4", "space_group": "Pmn2_1", "share_of_atoms": 0.144, "formation_energy_eV_per_atom": -0.935, "structure_is_by_analogy": true}, {"formula": "YNi5", "space_group": "P6/mmm", "share_of_atoms": 0.133, "formation_energy_eV_per_atom": -0.292, "structure_is_from": "the Materials Project"}], "energy_above_that_mixture_meV_per_atom": -52}, "structure": {"cell": {"a": 3.862, "c": 7.81}, "sites": [["Y", "2a", 0, 0, 0], ["Ni", "2c", "1/3", "2/3", 0.25], ["P", "2d", "1/3", "2/3", 0.75]], "relaxed_in": "r²SCAN", "before_relaxation": {"source": "a calculated one from the Alexandria database", "space_group": "P6_3/mmc", "cell": {"a": 3.883, "c": 7.842}, "sites": [["Y", "2a", 0, 0, 0], ["Ni", "2c", "1/3", "2/3", 0.25], ["P", "2d", "1/3", "2/3", 0.75]]}}, "notes_on_the_results": {"notes": ["Through its 6 P, Y shares faces with 2 Y, edges with 6 Y and 6 Ni, and corners with 12 Y (Y–P–Y 136°) and 6 Ni. Through its 3 P, Ni shares edges with 6 Y, and corners with 6 Y and 6 Ni (Ni–P–Ni 120°).", "Another structure of this formula, one built by analogy with a form of YNiAs, in space group P-6m2, lies 2 meV per atom below the crystal, which counts as a tie, and has nearly the same volume.", "No lower state came from starting with parallel or opposed spins."]}, "run_times": {"relaxation_and_ground_state": ["The learned potential PET-OMat, first guess at the structure, which DFT may not use (6 atoms): 10 s on 4 vCPUs (AMD EPYC).", "r²SCAN single point, 10 runs: from 5 s (6 atoms, 405 k-points, light settings) to 28 s (12 atoms, 243 k-points, spin-polarised, light settings) on 4 vCPUs (Intel Xeon), summing to 99 s.", "r²SCAN single point, 2 runs (12 atoms, 250 k-points, spin-polarised, light settings): 7 to 9 s each on 16 vCPUs (AMD EPYC).", "r²SCAN relaxation (6 atoms, 500 k-points, 5 steps): 10 s on 4 vCPUs (Intel Xeon).", "r²SCAN single point with band energies (6 atoms, 500 k-points, bands at 189 k-points): 11 s on 4 vCPUs (Intel Xeon).", "Together these used 13 vCPU-minutes."]}}